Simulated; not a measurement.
{"formula": "BAsO3", "space_group": "P2_1/c", "property": "effective masses", "method": {"name": "r²SCAN+rVV10 without spin–orbit coupling or phonons, as the bare bands' conductivity masses, averaged over each edge's carriers at 300 K", "program": "The DFT code and BoltzTraP2 26.3.1", "known_error": "We have no test on bands as narrow as its holes', whose masses depend strongly on the functional, and whose real carriers often hop as small polarons, while in our tests the electrons' masses of 12 semiconductors were 8% off HSE06's."}, "notes": ["The layers lie in the bc plane.", "A carrier's mass is the harmonic mean over directions.", "The distance to the next band is the least at one k-point, among the states within 0.1 eV of the edge.", "Coordinates of k are in the reciprocal axes of the conventional cell.", "The remaining notes are on the crystal's structure and ground state.", "The gap in r²SCAN+rVV10 is typically 20 to 30% too narrow, by our tests."], "values": {"electron_mass_mₑ": 1.2, "electron_masses_by_direction_mₑ": {"at 20° from the normal to the bc plane": 1.0, "along b": 1.1, "at 11° from [10−1]": 1.7}, "electron_mass_within_layers_mₑ": 1.3, "electron_density_of_states_mass_mₑ": 1.2, "effective_density_of_conduction_states_at_300_K_per_cm3": 3.3e+19, "conduction_bottom_at": "zone-boundary point k = (0.5, 0, 0)", "distance_to_the_next_conduction_band_eV": 0.82, "hole_mass_mₑ": 3.7, "hole_masses_by_direction_mₑ": {"at 2° from c": 2.1, "along b": 4.4, "at 2° from the normal to the bc plane": 8.6}, "hole_mass_within_layers_mₑ": 2.9, "hole_density_of_states_mass_mₑ": 6.0, "effective_density_of_valence_states_at_300_K_per_cm3": 3.7e+20, "valence_top_at": "near k = (0.5, 0.28, 0)", "distance_to_the_next_valence_band_eV": 0.1}, "structure": {"cell": {"a": 6.453, "b": 4.891, "c": 8.257, "beta": 106.56}, "sites": [["B", "4e", 0.2085, 0.2431, 0.1276], ["As", "4e", 0.234, 0.6528, 0.3826], ["O", "4e", 0.0536, 0.0861, 0.1684], ["O", "4e", 0.2723, 0.4954, 0.1972], ["O", "4e", 0.31, 0.151, 0.0133]], "relaxed_in": "r²SCAN+rVV10", "starting_structure": "a calculated one from the Open Quantum Materials Database"}, "ground_state": {"method": "r²SCAN+rVV10", "program": "dft", "energy_above_hull_meV_per_atom": 44, "magnetic_order": "none"}, "run_times": {"this_property": ["r²SCAN+rVV10 single point with band energies, 6 runs (20 atoms, 36 k-points): from 9 s (bands at 63 k-points) to 17 s (bands at 266 k-points) on 16 vCPUs (AMD EPYC), summing to 81 s.", "BoltzTraP2, band interpolation and Boltzmann transport (20 atoms, 4 bands, 637 irreducible k-points): 27 s on 4 vCPUs (AMD EPYC).", "Together these used 23 vCPU-minutes."]}}